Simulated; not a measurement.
{"material": "amorphous Hf₀.₈Al₀.₂O₁.₉ on Si", "family": "amorphous oxides melted in DFT on cubic channels", "design": {"channel": "Si", "host": "Hf", "guest": "Al", "share": 0.2, "nitrogen": 0}, "what": "one periodic stack of amorphous Hf₀.₈Al₀.₂O₁.₉ and Si(001), with two interfaces", "formula": "Al8Hf32O92Si88", "method": "A stack is periodic, with two abrupt interfaces on Si(001), and has no native oxide, interlayer, hydrogen or fixed charge. The insulator has just enough extra anions to take the electrons of the faces' cut bonds. The insulator was first melted and quenched between the faces by the learned potential PET-MAD. It was melted again by Langevin dynamics in r²SCAN (420 eV, Γ point, steps of 3 fs, every mass set to 25 u), for 3.6 ps at 4500 K, and cooled over 8.1 ps. The channel was held as the potential had left it, and its outer three planes were freed below 1100 K. Then r²SCAN relaxed it for up to about eight steps at one k-point, with the channel's inner planes held, and lined up the two sides by the potentials at their atoms. The insulator's edges are medians over 6 cells of the glass alone, which PET-MAD quenched and r²SCAN relaxed. They are from PBE0 with 1/ε∞ of exact exchange, in one snapshot of PET-MAD's zero-point and 300 K vibrations. The channel's edges are HSE06's at r²SCAN's lattice, with the valence edge raised as spin–orbit coupling raises r²SCAN's. The code is our DFT code, but for the channel's lattice and spin–orbit shift and the glass's ε∞, which are VASP's.", "check_against_measurements": {"summary": "This method failed its check, on eight pairs whose measured values were already known, all by internal photoemission in one group. The insulator's conduction edge over the channel's valence edge was 0.46 eV off about its mean miss (root mean square), where 0.35 was asked. The same stacks gave about 0.6 without the DFT melt, and one value for every pair would give 0.22. The edge lay 0.4 eV too low on silicon, on average, with ZrO₂'s 0.9 eV too low, and 0.4 eV too high on Ge and GaAs. Barriers for holes weren't scored. The channel's gap, which the barrier for electrons subtracts, is unchecked, as are the density, the permittivity and the bonds.", "properties": {}}, "caveats": ["The channel's faces keep much of the shape that the potential gave them. In trials, about three quarters of silicon's bonds to the insulator outlasted the DFT melt, and a third of Ge's and GaAs's. A silica-rich glass may melt only in part, as half or more of a silica layer's bonds outlasted it too.", "A stack has a gap if r²SCAN gives it over 0.3 eV at its one k-point. The others are averaged in, and the mean is unsound if they are the majority.", "By our own rule, a cell is partly crystallised if its cations' strongest Bragg peak is over half a perfect crystal's. Glassy ones have 0.15 to 0.4 of it, and some lie between.", "The hybrid's gaps of these glasses can miss those of real films by about 2 eV either way. Silica's is 9.9 eV against a measured 8.9 (Afanas'ev and Stesmans, 2000)."], "against_photoemission": "This very pair wasn't compared. In the check's HfO₂ on Si, the insulator's conduction edge over the channel's valence edge is 0.22 eV below the median of 3 series of measurements (whose values span 0.1 eV), and the barrier for holes is 0.84 eV above the median of 6 series of measurements (whose values span 0.6 eV). In the check's Hf₀.₉Si₀.₁O₂ on Si, without the DFT melt, the insulator's conduction edge over the channel's valence edge is 0.25 eV below one group's measured value, and the barrier for holes is 0.63 eV above one group's measured value. This design may miss by another amount.", "this_stack": {"electron_barrier_ev": 2.57, "hole_barrier_ev": 2.702, "r2scan_gap_at_one_k_point_ev": 0.073}, "mean_of_all_stacks": {"electron_barrier_ev": 1.958, "hole_barrier_ev": 3.315, "percent_with_a_gap": 50.0}, "partly_crystallised": false, "strongest_bragg_peak_of_the_cations": 0.203, "mean_atom_of_the_channel_faces": {"bonds_to_insulator_anions": 1.938, "bonds_to_insulator_cations": 0.0, "bonds_along_the_face": 0.0, "share_with_under_four_bonds": 0.062}, "largest_force_left_ev_angstrom": 0.085, "without_the_dft_melt": {"electron_barrier_ev": 1.33, "hole_barrier_ev": 3.943}, "share_of_face_bonds_that_outlasted_the_dft_melt": 0.78, "share_of_insulator_bonds_that_outlasted_it": 0.17, "oxygen_oxygen_bonds": 0, "structure_from_learned_potential": {"lattice_angstrom": [[10.88, 0.0, 0.0], [0.0, 10.88, 0.0], [0.0, 0.0, 30.925]], "sites_fractional": [["Si", 0.0118, 0.0224, 0.4393], ["Si", 0.2308, 0.2145, 0.4338], ["Si", 0.023, 0.5185, 0.4438], ["Si", 0.213, 0.746, 0.4411], ["Si", 0.515, 0.0213, 0.4312], ["Si", 0.7122, 0.2381, 0.446], ["Si", 0.5195, 0.5356, 0.4412], ["Si", 0.7199, 0.7484, 0.4485], ["Si", 0.1247, 0.3751, 0.3979], ["Si", 0.3731, 0.1232, 0.388], ["Si", 0.1127, 0.8796, 0.3936], ["Si", 0.3723, 0.6404, 0.3997], ["Si", 0.6216, 0.3843, 0.3984], ["Si", 0.8664, 0.1366, 0.4008], ["Si", 0.6283, 0.8742, 0.395], ["Si", 0.8696, 0.6298, 0.4038], ["Si", 0.9972, 0.2516, 0.3537], ["Si", 0.2455, 0.9942, 0.3493], ["Si", 0.9915, 0.7459, 0.3531], ["Si", 0.2536, 0.5027, 0.3544], ["Si", 0.5027, 0.2575, 0.3511], ["Si", 0.7543, 0.0036, 0.3532], ["Si", 0.4988, 0.7523, 0.3521], ["Si", 0.7532, 0.5031, 0.3547], ["Si", 0.125, 0.125, 0.3078], ["Si", 0.375, 0.375, 0.3078], ["Si", 0.125, 0.625, 0.3078], ["Si", 0.375, 0.875, 0.3078], ["Si", 0.625, 0.125, 0.3078], ["Si", 0.875, 0.375, 0.3078], ["Si", 0.625, 0.625, 0.3078], ["Si", 0.875, 0.875, 0.3078], ["Si", 0.0, 0.0, 0.2639], ["Si", 0.25, 0.25, 0.2639], ["Si", 0.0, 0.5, 0.2639], ["Si", 0.25, 0.75, 0.2639], ["Si", 0.5, 0.0, 0.2639], ["Si", 0.75, 0.25, 0.2639], ["Si", 0.5, 0.5, 0.2639], ["Si", 0.75, 0.75, 0.2639], ["Si", 0.125, 0.375, 0.2199], ["Si", 0.375, 0.125, 0.2199], ["Si", 0.125, 0.875, 0.2199], ["Si", 0.375, 0.625, 0.2199], ["Si", 0.625, 0.375, 0.2199], ["Si", 0.875, 0.125, 0.2199], ["Si", 0.625, 0.875, 0.2199], ["Si", 0.875, 0.625, 0.2199], ["Si", 0.0, 0.25, 0.1759], ["Si", 0.25, 0.0, 0.1759], ["Si", 0.0, 0.75, 0.1759], ["Si", 0.25, 0.5, 0.1759], ["Si", 0.5, 0.25, 0.1759], ["Si", 0.75, 0.0, 0.1759], ["Si", 0.5, 0.75, 0.1759], ["Si", 0.75, 0.5, 0.1759], ["Si", 0.125, 0.125, 0.1319], ["Si", 0.375, 0.375, 0.1319], ["Si", 0.125, 0.625, 0.1319], ["Si", 0.375, 0.875, 0.1319], ["Si", 0.625, 0.125, 0.1319], ["Si", 0.875, 0.375, 0.1319], ["Si", 0.625, 0.625, 0.1319], ["Si", 0.875, 0.875, 0.1319], ["Si", 0.0081, 0.9949, 0.0871], ["Si", 0.253, 0.2436, 0.0869], ["Si", 0.0055, 0.4986, 0.0858], ["Si", 0.2553, 0.74, 0.0879], ["Si", 0.5114, 0.9924, 0.0879], ["Si", 0.755, 0.2427, 0.0879], ["Si", 0.5057, 0.4969, 0.0881], ["Si", 0.757, 0.7423, 0.0859], ["Si", 0.1307, 0.37, 0.0416], ["Si", 0.3874, 0.1164, 0.0452], ["Si", 0.1334, 0.8621, 0.0436], ["Si", 0.3784, 0.6133, 0.0425], ["Si", 0.6333, 0.3713, 0.0452], ["Si", 0.8827, 0.1192, 0.043], ["Si", 0.6375, 0.8692, 0.0411], ["Si", 0.8842, 0.6209, 0.0385], ["Si", 0.9879, 0.2616, 0.9985], ["Si", 0.2939, 0.9575, 0.0054], ["Si", 0.9933, 0.7674, 0.9935], ["Si", 0.278, 0.4664, 0.9961], ["Si", 0.491, 0.264, 0.0026], ["Si", 0.7846, 0.9768, 0.9964], ["Si", 0.4948, 0.7508, 0.0008], ["Si", 0.7788, 0.4653, 0.9986], ["O", 0.4452, 0.0117, 0.5722], ["Hf", 0.0055, 0.7095, 0.6032], ["Hf", 0.6605, 0.2706, 0.5551], ["O", 0.2059, 0.8136, 0.4884], ["Hf", 0.815, 0.9302, 0.5416], ["Hf", 0.6396, 0.5607, 0.9001], ["O", 0.2572, 0.3982, 0.5404], ["O", 0.201, 0.929, 0.6785], ["O", 0.4631, 0.1751, 0.721], ["Al", 0.1192, 0.7543, 0.898], ["Hf", 0.1076, 0.3794, 0.7359], ["O", 0.0601, 0.3498, 0.6155], ["O", 0.5365, 0.7016, 0.9523], ["O", 0.4395, 0.9763, 0.4744], ["O", 0.834, 0.3852, 0.7967], ["O", 0.4372, 0.2695, 0.8198], ["O", 0.995, 0.111, 0.6733], ["O", 0.6213, 0.637, 0.4581], ["O", 0.1196, 0.9125, 0.8863], ["Hf", 0.1821, 0.9875, 0.8278], ["Hf", 0.7766, 0.7835, 0.655], ["O", 0.0575, 0.5186, 0.7786], ["Hf", 0.5976, 0.0345, 0.6113], ["Hf", 0.0821, 0.4047, 0.5458], ["O", 0.3934, 0.8565, 0.9822], ["O", 0.4856, 0.2507, 0.5322], ["O", 0.8293, 0.1994, 0.6216], ["O", 0.3977, 0.6315, 0.8044], ["O", 0.2293, 0.8158, 0.8048], ["O", 0.2046, 0.2048, 0.7146], ["Hf", 0.1996, 0.6233, 0.8059], ["O", 0.4604, 0.9093, 0.7333], ["O", 0.5058, 0.9948, 0.9111], ["O", 0.63, 0.4228, 0.8534], ["Hf", 0.4571, 0.4566, 0.8244], ["O", 0.9657, 0.0077, 0.5691], ["Hf", 0.3286, 0.2225, 0.7642], ["O", 0.0582, 0.0299, 0.7846], ["O", 0.0008, 0.4694, 0.4923], ["O", 0.2381, 0.509, 0.9483], ["Hf", 0.3836, 0.0885, 0.5185], ["O", 0.1296, 0.1133, 0.4512], ["O", 0.1614, 0.8295, 0.5905], ["O", 0.0147, 0.2394, 0.5434], ["Al", 0.7196, 0.7444, 0.8317], ["O", 0.3267, 0.0608, 0.7948], ["O", 0.9546, 0.8235, 0.653], ["Hf", 0.4566, 0.8181, 0.9058], ["O", 0.6157, 0.1722, 0.873], ["O", 0.496, 0.4495, 0.6704], ["O", 0.5594, 0.2183, 0.615], ["O", 0.1288, 0.624, 0.4473], ["O", 0.4307, 0.8954, 0.8439], ["O", 0.8282, 0.1571, 0.8167], ["O", 0.6945, 0.245, 0.7377], ["Hf", 0.7495, 0.4422, 0.7421], ["Hf", 0.1192, 0.7671, 0.6993], ["O", 0.8824, 0.3625, 0.9852], ["O", 0.7162, 0.5071, 0.9535], ["Hf", 0.6099, 0.0307, 0.7358], ["O", 0.737, 0.6006, 0.7007], ["O", 0.7725, 0.6182, 0.7815], ["O", 0.7252, 0.3713, 0.674], ["Al", 0.666, 0.6971, 0.7441], ["O", 0.0471, 0.2007, 0.9555], ["Hf", 0.0013, 0.1696, 0.6019], ["O", 0.5991, 0.7385, 0.8746], ["O", 0.1373, 0.2766, 0.7884], ["O", 0.4518, 0.9431, 0.644], ["Al", 0.3806, 0.361, 0.5095], ["O", 0.3136, 0.2363, 0.4785], ["O", 0.7436, 0.8288, 0.4926], ["O", 0.4585, 0.4719, 0.4827], ["O", 0.9658, 0.9644, 0.486], ["Hf", 0.3619, 0.5413, 0.7077], ["O", 0.2278, 0.6588, 0.7391], ["Hf", 0.4236, 0.8066, 0.7874], ["O", 0.6925, 0.0767, 0.5538], ["Hf", 0.2828, 0.9616, 0.6099], ["Al", 0.302, 0.5517, 0.8998], ["O", 0.7387, 0.0343, 0.9513], ["Hf", 0.9828, 0.2524, 0.8254], ["Hf", 0.5616, 0.2754, 0.6782], ["O", 0.6114, 0.787, 0.7899], ["O", 0.9471, 0.7837, 0.5473], ["Hf", 0.6752, 0.5268, 0.6372], ["O", 0.2858, 0.0992, 0.8767], ["O", 0.6103, 0.126, 0.4502], ["O", 0.6542, 0.0928, 0.6733], ["O", 0.0553, 0.127, 0.8616], ["O", 0.9374, 0.3369, 0.7171], ["O", 0.2857, 0.7186, 0.8986], ["O", 0.5964, 0.6986, 0.6391], ["Hf", 0.1389, 0.0864, 0.9174], ["O", 0.2281, 0.0252, 0.5448], ["O", 0.9923, 0.8075, 0.7409], ["Hf", 0.4573, 0.085, 0.85], ["O", 0.0651, 0.6617, 0.8521], ["O", 0.3318, 0.6917, 0.6666], ["O", 0.7917, 0.6243, 0.8663], ["O", 0.5853, 0.0854, 0.7963], ["O", 0.8907, 0.8753, 0.9839], ["O", 0.3229, 0.4173, 0.7574], ["Hf", 0.4783, 0.7896, 0.6789], ["Hf", 0.6766, 0.2547, 0.8151], ["O", 0.2118, 0.4438, 0.6824], ["O", 0.8327, 0.8542, 0.822], ["O", 0.7332, 0.2848, 0.4956], ["O", 0.1001, 0.5598, 0.5857], ["O", 0.2346, 0.0118, 0.9625], ["O", 0.0664, 0.6226, 0.6628], ["O", 0.0514, 0.7269, 0.9478], ["O", 0.7328, 0.8947, 0.6042], ["O", 0.8052, 0.0344, 0.7323], ["O", 0.384, 0.3616, 0.9885], ["O", 0.8276, 0.6341, 0.6187], ["O", 0.9735, 0.3994, 0.862], ["Al", 0.6185, 0.1073, 0.9262], ["O", 0.6691, 0.4332, 0.5827], ["Hf", 0.9185, 0.5413, 0.8289], ["Hf", 0.0966, 0.899, 0.5302], ["Hf", 0.836, 0.1904, 0.6887], ["O", 0.5543, 0.2145, 0.9596], ["O", 0.2637, 0.4908, 0.8479], ["O", 0.1914, 0.1109, 0.6251], ["Hf", 0.908, 0.9388, 0.774], ["Al", 0.1188, 0.4846, 0.6379], ["O", 0.675, 0.8371, 0.7077], ["Al", 0.1516, 0.0871, 0.6813], ["O", 0.5868, 0.4332, 0.7716], ["O", 0.4581, 0.5255, 0.8899], ["O", 0.5027, 0.6627, 0.7285]]}, "structure_after_r2scan_melt": {"lattice_angstrom": [[10.88, 0.0, 0.0], [0.0, 10.88, 0.0], [0.0, 0.0, 30.925]], "sites_fractional": [["Si", 0.0204, 0.0173, 0.4431], ["Si", 0.2396, 0.2194, 0.44], ["Si", 0.0233, 0.5088, 0.4512], ["Si", 0.2187, 0.7322, 0.4411], ["Si", 0.5252, 0.0057, 0.4315], ["Si", 0.7148, 0.2282, 0.442], ["Si", 0.5272, 0.5285, 0.4448], ["Si", 0.7371, 0.7366, 0.4429], ["Si", 0.1288, 0.3735, 0.4006], ["Si", 0.3764, 0.1184, 0.3942], ["Si", 0.1173, 0.8722, 0.3955], ["Si", 0.3784, 0.6309, 0.4011], ["Si", 0.6206, 0.3794, 0.399], ["Si", 0.8737, 0.1285, 0.4006], ["Si", 0.6418, 0.8709, 0.3919], ["Si", 0.8815, 0.62, 0.4024], ["Si", 0.0003, 0.2522, 0.3559], ["Si", 0.2466, 0.9958, 0.3517], ["Si", 0.9942, 0.7471, 0.3535], ["Si", 0.2509, 0.5017, 0.355], ["Si", 0.5, 0.2538, 0.3521], ["Si", 0.7582, 0.004, 0.3514], ["Si", 0.5001, 0.7535, 0.352], ["Si", 0.7498, 0.4995, 0.3551], ["Si", 0.125, 0.125, 0.3078], ["Si", 0.375, 0.375, 0.3078], ["Si", 0.125, 0.625, 0.3078], ["Si", 0.375, 0.875, 0.3078], ["Si", 0.625, 0.125, 0.3078], ["Si", 0.875, 0.375, 0.3078], ["Si", 0.625, 0.625, 0.3078], ["Si", 0.875, 0.875, 0.3078], ["Si", 0.0, 0.0, 0.2639], ["Si", 0.25, 0.25, 0.2639], ["Si", 0.0, 0.5, 0.2639], ["Si", 0.25, 0.75, 0.2639], ["Si", 0.5, 0.0, 0.2639], ["Si", 0.75, 0.25, 0.2639], ["Si", 0.5, 0.5, 0.2639], ["Si", 0.75, 0.75, 0.2639], ["Si", 0.125, 0.375, 0.2199], ["Si", 0.375, 0.125, 0.2199], ["Si", 0.125, 0.875, 0.2199], ["Si", 0.375, 0.625, 0.2199], ["Si", 0.625, 0.375, 0.2199], ["Si", 0.875, 0.125, 0.2199], ["Si", 0.625, 0.875, 0.2199], ["Si", 0.875, 0.625, 0.2199], ["Si", 0.0, 0.25, 0.1759], ["Si", 0.25, 0.0, 0.1759], ["Si", 0.0, 0.75, 0.1759], ["Si", 0.25, 0.5, 0.1759], ["Si", 0.5, 0.25, 0.1759], ["Si", 0.75, 0.0, 0.1759], ["Si", 0.5, 0.75, 0.1759], ["Si", 0.75, 0.5, 0.1759], ["Si", 0.125, 0.125, 0.1319], ["Si", 0.375, 0.375, 0.1319], ["Si", 0.125, 0.625, 0.1319], ["Si", 0.375, 0.875, 0.1319], ["Si", 0.625, 0.125, 0.1319], ["Si", 0.875, 0.375, 0.1319], ["Si", 0.625, 0.625, 0.1319], ["Si", 0.875, 0.875, 0.1319], ["Si", 0.9998, 0.0026, 0.0856], ["Si", 0.2487, 0.2489, 0.0865], ["Si", 0.9992, 0.4994, 0.0846], ["Si", 0.2504, 0.7491, 0.0864], ["Si", 0.5067, 0.0021, 0.0852], ["Si", 0.7513, 0.2432, 0.0873], ["Si", 0.4988, 0.5031, 0.0883], ["Si", 0.7513, 0.7471, 0.0865], ["Si", 0.1274, 0.3739, 0.0389], ["Si", 0.3789, 0.1284, 0.0424], ["Si", 0.121, 0.8733, 0.0419], ["Si", 0.3739, 0.6192, 0.0416], ["Si", 0.6231, 0.3695, 0.0472], ["Si", 0.8746, 0.1232, 0.0387], ["Si", 0.631, 0.8739, 0.0408], ["Si", 0.8683, 0.6258, 0.0394], ["Si", 0.9713, 0.2696, 0.9911], ["Si", 0.2733, 0.983, 0.0002], ["Si", 0.9806, 0.7698, 0.9948], ["Si", 0.2641, 0.489, 0.9937], ["Si", 0.484, 0.278, 0.9989], ["Si", 0.7712, 0.9792, 0.9922], ["Si", 0.4833, 0.7712, 0.9978], ["Si", 0.7533, 0.4711, 0.9991], ["O", 0.4355, 0.3514, 0.5658], ["Hf", 0.3727, 0.7272, 0.6008], ["Hf", 0.3483, 0.207, 0.5444], ["O", 0.6808, 0.8488, 0.5728], ["Hf", 0.065, 0.1453, 0.5892], ["Hf", 0.5167, 0.4565, 0.9219], ["O", 0.2377, 0.8046, 0.4866], ["O", 0.54, 0.5818, 0.5862], ["O", 0.165, 0.9134, 0.8105], ["Al", 0.9272, 0.2633, 0.8928], ["Hf", 0.2107, 0.7297, 0.7992], ["O", 0.2367, 0.1959, 0.7459], ["O", 0.5219, 0.7395, 0.9485], ["O", 0.2114, 0.0631, 0.5518], ["O", 0.0207, 0.3774, 0.7835], ["O", 0.62, 0.83, 0.7093], ["O", 0.488, 0.9272, 0.474], ["O", 0.6298, 0.6358, 0.4511], ["O", 0.7714, 0.2561, 0.9027], ["Hf", 0.7589, 0.9001, 0.7576], ["Hf", 0.6529, 0.6323, 0.7198], ["O", 0.3799, 0.6627, 0.8253], ["Hf", 0.929, 0.4113, 0.6768], ["Hf", 0.1424, 0.6239, 0.537], ["O", 0.3731, 0.8713, 0.9975], ["O", 0.5887, 0.1745, 0.7063], ["O", 0.06, 0.0815, 0.6479], ["O", 0.0468, 0.6985, 0.772], ["O", 0.6163, 0.8006, 0.8532], ["O", 0.7284, 0.2553, 0.7902], ["Hf", 0.1949, 0.9998, 0.7502], ["O", 0.3563, 0.0181, 0.7086], ["O", 0.5632, 0.0989, 0.8712], ["O", 0.5757, 0.5788, 0.8772], ["Hf", 0.4212, 0.2224, 0.8388], ["O", 0.004, 0.7497, 0.5323], ["Hf", 0.2101, 0.3924, 0.6313], ["O", 0.8689, 0.3821, 0.9876], ["O", 0.9937, 0.4772, 0.503], ["O", 0.8487, 0.5887, 0.8392], ["Hf", 0.5581, 0.944, 0.5329], ["O", 0.1321, 0.1192, 0.4522], ["O", 0.4218, 0.861, 0.5602], ["O", 0.8438, 0.5616, 0.7025], ["Al", 0.5609, 0.9551, 0.8438], ["O", 0.2967, 0.825, 0.7523], ["O", 0.916, 0.2216, 0.5566], ["Hf", 0.9994, 0.9964, 0.8327], ["O", 0.727, 0.7181, 0.7714], ["O", 0.2063, 0.2697, 0.581], ["O", 0.7635, 0.3476, 0.6549], ["O", 0.1346, 0.6141, 0.4611], ["O", 0.6088, 0.9893, 0.7903], ["O", 0.9011, 0.2636, 0.712], ["O", 0.4763, 0.1902, 0.7785], ["Hf", 0.6877, 0.8509, 0.6391], ["Hf", 0.7121, 0.2003, 0.5513], ["O", 0.0732, 0.9554, 0.8885], ["O", 0.1325, 0.6291, 0.8558], ["Hf", 0.7471, 0.1728, 0.6737], ["O", 0.8735, 0.8319, 0.71], ["O", 0.3616, 0.5616, 0.9136], ["O", 0.74, 0.3957, 0.5672], ["Al", 0.4205, 0.5139, 0.6861], ["O", 0.0036, 0.2258, 0.9435], ["Hf", 0.4141, 0.8352, 0.6984], ["O", 0.5011, 0.3461, 0.8737], ["O", 0.3207, 0.3659, 0.8105], ["O", 0.6807, 0.1596, 0.6129], ["Al", 0.4556, 0.499, 0.5463], ["O", 0.3042, 0.2572, 0.4859], ["O", 0.011, 0.3267, 0.6227], ["O", 0.4871, 0.4839, 0.4912], ["O", 0.9948, 0.9597, 0.4912], ["Hf", 0.6772, 0.4983, 0.6207], ["O", 0.3287, 0.5315, 0.6403], ["Hf", 0.4543, 0.7296, 0.8879], ["O", 0.0982, 0.5022, 0.5801], ["Hf", 0.9784, 0.9193, 0.6527], ["Al", 0.0165, 0.7585, 0.7217], ["O", 0.7007, 0.0353, 0.9516], ["Hf", 0.1906, 0.3747, 0.7529], ["Hf", 0.4098, 0.5144, 0.7888], ["O", 0.4145, 0.9043, 0.8636], ["O", 0.5216, 0.1202, 0.5432], ["Hf", 0.9322, 0.4059, 0.5665], ["O", 0.0295, 0.0799, 0.7727], ["O", 0.6161, 0.1167, 0.4457], ["O", 0.708, 0.67, 0.6521], ["O", 0.2822, 0.1245, 0.8588], ["O", 0.4567, 0.6465, 0.719], ["O", 0.9955, 0.407, 0.8782], ["O", 0.7511, 0.0288, 0.5313], ["Hf", 0.2495, 0.974, 0.8922], ["O", 0.5774, 0.4872, 0.6763], ["O", 0.379, 0.4054, 0.7285], ["Hf", 0.8983, 0.221, 0.7763], ["O", 0.9448, 0.173, 0.8436], ["O", 0.3289, 0.2717, 0.6579], ["O", 0.5948, 0.5365, 0.7806], ["O", 0.2727, 0.7829, 0.9111], ["O", 0.8758, 0.8747, 0.9814], ["O", 0.322, 0.5932, 0.5494], ["Hf", 0.8514, 0.8718, 0.5433], ["Hf", 0.0062, 0.5157, 0.8309], ["O", 0.5073, 0.831, 0.6375], ["O", 0.8684, 0.7995, 0.6152], ["O", 0.7373, 0.2773, 0.4902], ["O", 0.0286, 0.7053, 0.6681], ["O", 0.2548, 0.037, 0.9525], ["O", 0.7754, 0.0795, 0.7395], ["O", 0.0493, 0.7027, 0.9549], ["O", 0.7714, 0.7986, 0.4889], ["O", 0.8063, 0.9979, 0.6565], ["O", 0.3894, 0.3913, 0.9803], ["O", 0.9967, 0.9652, 0.5774], ["O", 0.2309, 0.5546, 0.7696], ["Al", 0.6547, 0.1604, 0.9165], ["O", 0.092, 0.9054, 0.71], ["Hf", 0.6842, 0.6418, 0.8284], ["Hf", 0.1415, 0.9009, 0.5336], ["Hf", 0.4006, 0.1992, 0.711], ["O", 0.5497, 0.2484, 0.9523], ["O", 0.8594, 0.9036, 0.8108], ["O", 0.1964, 0.7698, 0.5757], ["Hf", 0.1869, 0.6293, 0.92], ["Al", 0.882, 0.6649, 0.6506], ["O", 0.1226, 0.4158, 0.6923], ["Al", 0.6311, 0.1444, 0.7666], ["O", 0.2961, 0.777, 0.6575], ["O", 0.6611, 0.5028, 0.9598], ["O", 0.8714, 0.5316, 0.6181]]}, "structure_after_r2scan": {"lattice_angstrom": [[10.88, 0.0, 0.0], [0.0, 10.88, 0.0], [0.0, 0.0, 30.925]], "sites_fractional": [["Si", 0.0227, 0.0166, 0.4448], ["Si", 0.2398, 0.2181, 0.4419], ["Si", 0.0249, 0.5119, 0.4529], ["Si", 0.2216, 0.7362, 0.4432], ["Si", 0.525, 0.0058, 0.4326], ["Si", 0.7168, 0.2285, 0.4436], ["Si", 0.5275, 0.5282, 0.445], ["Si", 0.734, 0.741, 0.4441], ["Si", 0.1278, 0.3728, 0.4027], ["Si", 0.3747, 0.1177, 0.3942], ["Si", 0.1173, 0.8726, 0.3961], ["Si", 0.3755, 0.6298, 0.4009], ["Si", 0.6221, 0.378, 0.3982], ["Si", 0.8746, 0.1267, 0.4013], ["Si", 0.6376, 0.8692, 0.3915], ["Si", 0.8811, 0.6217, 0.404], ["Si", 0.0001, 0.2516, 0.3557], ["Si", 0.2469, 0.9948, 0.352], ["Si", 0.9949, 0.7451, 0.3537], ["Si", 0.2506, 0.5007, 0.3558], ["Si", 0.4991, 0.2518, 0.353], ["Si", 0.758, 0.0042, 0.3523], ["Si", 0.4982, 0.7488, 0.3528], ["Si", 0.7537, 0.5006, 0.3554], ["Si", 0.125, 0.125, 0.3078], ["Si", 0.375, 0.375, 0.3078], ["Si", 0.125, 0.625, 0.3078], ["Si", 0.375, 0.875, 0.3078], ["Si", 0.625, 0.125, 0.3078], ["Si", 0.875, 0.375, 0.3078], ["Si", 0.625, 0.625, 0.3078], ["Si", 0.875, 0.875, 0.3078], ["Si", 0.0, 0.0, 0.2639], ["Si", 0.25, 0.25, 0.2639], ["Si", 0.0, 0.5, 0.2639], ["Si", 0.25, 0.75, 0.2639], ["Si", 0.5, 0.0, 0.2639], ["Si", 0.75, 0.25, 0.2639], ["Si", 0.5, 0.5, 0.2639], ["Si", 0.75, 0.75, 0.2639], ["Si", 0.125, 0.375, 0.2199], ["Si", 0.375, 0.125, 0.2199], ["Si", 0.125, 0.875, 0.2199], ["Si", 0.375, 0.625, 0.2199], ["Si", 0.625, 0.375, 0.2199], ["Si", 0.875, 0.125, 0.2199], ["Si", 0.625, 0.875, 0.2199], ["Si", 0.875, 0.625, 0.2199], ["Si", 0.0, 0.25, 0.1759], ["Si", 0.25, 0.0, 0.1759], ["Si", 0.0, 0.75, 0.1759], ["Si", 0.25, 0.5, 0.1759], ["Si", 0.5, 0.25, 0.1759], ["Si", 0.75, 0.0, 0.1759], ["Si", 0.5, 0.75, 0.1759], ["Si", 0.75, 0.5, 0.1759], ["Si", 0.125, 0.125, 0.1319], ["Si", 0.375, 0.375, 0.1319], ["Si", 0.125, 0.625, 0.1319], ["Si", 0.375, 0.875, 0.1319], ["Si", 0.625, 0.125, 0.1319], ["Si", 0.875, 0.375, 0.1319], ["Si", 0.625, 0.625, 0.1319], ["Si", 0.875, 0.875, 0.1319], ["Si", 0.998, 0.0042, 0.0865], ["Si", 0.2455, 0.2532, 0.0865], ["Si", 0.9996, 0.5016, 0.0844], ["Si", 0.2472, 0.7505, 0.0865], ["Si", 0.5031, 0.0036, 0.0865], ["Si", 0.7512, 0.244, 0.0875], ["Si", 0.498, 0.5022, 0.0882], ["Si", 0.7497, 0.7496, 0.0872], ["Si", 0.1241, 0.3731, 0.0381], ["Si", 0.3765, 0.1337, 0.0426], ["Si", 0.1193, 0.8779, 0.042], ["Si", 0.3738, 0.6236, 0.0422], ["Si", 0.621, 0.3701, 0.0469], ["Si", 0.8742, 0.1256, 0.0391], ["Si", 0.6308, 0.8775, 0.0424], ["Si", 0.8676, 0.6271, 0.0396], ["Si", 0.968, 0.2753, 0.992], ["Si", 0.2732, 0.9851, 0.0027], ["Si", 0.9767, 0.7729, 0.9961], ["Si", 0.2626, 0.4911, 0.9953], ["Si", 0.4796, 0.2811, 0.9974], ["Si", 0.7687, 0.98, 0.9943], ["Si", 0.4832, 0.7739, 0.0006], ["Si", 0.7503, 0.4758, 0.0002], ["O", 0.441, 0.3521, 0.5659], ["Hf", 0.3764, 0.7272, 0.602], ["Hf", 0.3558, 0.2079, 0.5461], ["O", 0.6839, 0.845, 0.5744], ["Hf", 0.07, 0.1484, 0.5909], ["Hf", 0.5163, 0.4553, 0.9206], ["O", 0.2356, 0.8086, 0.4886], ["O", 0.5464, 0.5789, 0.5867], ["O", 0.1699, 0.9121, 0.8112], ["Al", 0.9189, 0.2641, 0.8941], ["Hf", 0.2245, 0.7261, 0.8003], ["O", 0.2355, 0.1934, 0.7439], ["O", 0.5247, 0.7471, 0.9513], ["O", 0.2163, 0.063, 0.5534], ["O", 0.0214, 0.3785, 0.7825], ["O", 0.6264, 0.8376, 0.7086], ["O", 0.491, 0.9284, 0.4752], ["O", 0.6303, 0.6353, 0.4516], ["O", 0.7626, 0.2613, 0.9037], ["Hf", 0.764, 0.9001, 0.7588], ["Hf", 0.6535, 0.6352, 0.7197], ["O", 0.3856, 0.6596, 0.8307], ["Hf", 0.9333, 0.4066, 0.6794], ["Hf", 0.1449, 0.625, 0.5388], ["O", 0.375, 0.8771, 0.9972], ["O", 0.5918, 0.1762, 0.709], ["O", 0.0695, 0.0787, 0.6483], ["O", 0.0591, 0.689, 0.7727], ["O", 0.6207, 0.8057, 0.8557], ["O", 0.7332, 0.2547, 0.7915], ["Hf", 0.1988, 0.9994, 0.7509], ["O", 0.3637, 0.0186, 0.7098], ["O", 0.563, 0.1052, 0.872], ["O", 0.5843, 0.5832, 0.88], ["Hf", 0.4153, 0.215, 0.8401], ["O", 0.0038, 0.7495, 0.5336], ["Hf", 0.214, 0.3969, 0.6337], ["O", 0.865, 0.3858, 0.9874], ["O", 0.9961, 0.4787, 0.5043], ["O", 0.849, 0.5866, 0.8378], ["Hf", 0.5636, 0.9406, 0.5342], ["O", 0.1317, 0.1183, 0.4531], ["O", 0.4254, 0.8583, 0.5598], ["O", 0.8519, 0.5604, 0.7034], ["Al", 0.563, 0.9566, 0.8452], ["O", 0.3038, 0.824, 0.753], ["O", 0.9214, 0.2246, 0.5585], ["Hf", 0.0046, 0.9943, 0.8337], ["O", 0.7235, 0.7203, 0.7717], ["O", 0.2113, 0.2727, 0.583], ["O", 0.768, 0.3474, 0.656], ["O", 0.1395, 0.6143, 0.4629], ["O", 0.6158, 0.99, 0.7922], ["O", 0.9058, 0.2566, 0.7126], ["O", 0.4762, 0.1865, 0.7805], ["Hf", 0.693, 0.8522, 0.6405], ["Hf", 0.7203, 0.1982, 0.554], ["O", 0.0729, 0.9489, 0.8899], ["O", 0.1348, 0.6275, 0.8588], ["Hf", 0.7513, 0.171, 0.676], ["O", 0.8765, 0.8263, 0.7114], ["O", 0.3684, 0.5659, 0.915], ["O", 0.7468, 0.392, 0.5697], ["Al", 0.426, 0.5099, 0.6901], ["O", 0.9965, 0.2281, 0.9439], ["Hf", 0.4178, 0.836, 0.698], ["O", 0.479, 0.3781, 0.8613], ["O", 0.2996, 0.3431, 0.8112], ["O", 0.6868, 0.1548, 0.6151], ["Al", 0.458, 0.5005, 0.5467], ["O", 0.3074, 0.2537, 0.4867], ["O", 0.0166, 0.3266, 0.6243], ["O", 0.4884, 0.4833, 0.4916], ["O", 0.9975, 0.9579, 0.4921], ["Hf", 0.6793, 0.4937, 0.6222], ["O", 0.3337, 0.5346, 0.6439], ["Hf", 0.4605, 0.7344, 0.8906], ["O", 0.1032, 0.5054, 0.5828], ["Hf", 0.9858, 0.9166, 0.6541], ["Al", 0.0222, 0.7549, 0.7235], ["O", 0.699, 0.0417, 0.9536], ["Hf", 0.1955, 0.3743, 0.755], ["Hf", 0.4173, 0.4917, 0.8043], ["O", 0.4161, 0.908, 0.8647], ["O", 0.5238, 0.1176, 0.5451], ["Hf", 0.936, 0.4102, 0.5687], ["O", 0.0367, 0.0804, 0.7745], ["O", 0.6154, 0.1183, 0.4464], ["O", 0.7122, 0.6691, 0.6537], ["O", 0.2764, 0.1237, 0.8615], ["O", 0.4655, 0.6539, 0.7149], ["O", 0.9918, 0.4011, 0.876], ["O", 0.7564, 0.0275, 0.5328], ["Hf", 0.2484, 0.9724, 0.8958], ["O", 0.5823, 0.4823, 0.6786], ["O", 0.3865, 0.4036, 0.7328], ["Hf", 0.9034, 0.2185, 0.7786], ["O", 0.94, 0.1666, 0.8458], ["O", 0.3341, 0.279, 0.6602], ["O", 0.5885, 0.5376, 0.7835], ["O", 0.2797, 0.7859, 0.9132], ["O", 0.8733, 0.8757, 0.9803], ["O", 0.326, 0.5941, 0.5497], ["Hf", 0.8562, 0.8683, 0.545], ["Hf", 0.0082, 0.5155, 0.8307], ["O", 0.5127, 0.826, 0.6375], ["O", 0.8734, 0.7968, 0.6167], ["O", 0.7428, 0.2738, 0.4915], ["O", 0.0337, 0.7107, 0.6688], ["O", 0.2489, 0.0385, 0.9548], ["O", 0.7825, 0.0794, 0.7413], ["O", 0.0499, 0.7064, 0.9565], ["O", 0.7665, 0.8034, 0.4898], ["O", 0.8155, 0.9974, 0.6572], ["O", 0.3883, 0.3972, 0.9797], ["O", 0.0003, 0.9668, 0.5785], ["O", 0.2487, 0.5469, 0.7771], ["Al", 0.651, 0.1608, 0.9185], ["O", 0.0944, 0.9042, 0.7118], ["Hf", 0.6849, 0.6434, 0.8292], ["Hf", 0.1435, 0.9022, 0.5362], ["Hf", 0.4033, 0.202, 0.7125], ["O", 0.5377, 0.2564, 0.948], ["O", 0.8665, 0.9007, 0.8116], ["O", 0.1985, 0.7705, 0.5773], ["Hf", 0.1881, 0.6355, 0.9218], ["Al", 0.886, 0.662, 0.6531], ["O", 0.1251, 0.4181, 0.6936], ["Al", 0.6351, 0.1444, 0.7678], ["O", 0.2969, 0.7869, 0.6564], ["O", 0.6557, 0.501, 0.9607], ["O", 0.8762, 0.531, 0.6182]]}, "definitions": "The barrier for holes is the channel's valence edge less the insulator's, and that for electrons is the insulator's conduction edge less the channel's. By our own rule, the glass's valence edge passes over one filled level for every 20 anions, which in oxides usually puts it 0.2 to 0.7 eV under the highest, and with nitrogen can put it further. Its conduction edge passes over up to as many empty levels that are spread over fewer than ten atoms.", "run_times": ["r²SCAN and HSE06 on the channel's crystal in our DFT code (8 atoms): 26 s on 16 vCPUs (Intel Xeon).", "melt, quench and vibrations of the glass with PET-MAD, 6 runs (116 atoms): 1,861 to 2,797 s each on 4 vCPUs (AMD EPYC).", "r²SCAN relaxation of the glass in our DFT code, 6 runs (116 atoms): 190 to 754 s each on 16 vCPUs (AMD EPYC, Intel Xeon).", "levels of the glass in our DFT code, once with HSE06 and twice with dielectric-dependent PBE0, 6 runs (116 atoms): 586 to 992 s each on 16 vCPUs (AMD EPYC, Intel Xeon).", "melt and quench of the insulator on the channel with PET-MAD, 4 runs (220 atoms): 647 to 1,060 s each on 16 vCPUs (AMD EPYC, Intel Xeon).", "r²SCAN dynamics of the stack in our DFT code, 156 runs (220 atoms): 534 to 2,796 s each on 16 vCPUs (AMD EPYC, Intel Xeon).", "r²SCAN relaxation of the stack in our DFT code, 8 runs (220 atoms): 134 to 269 s each on 16 vCPUs (AMD EPYC)."]}